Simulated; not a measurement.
{"step": "Mo(NH3)(PF3)3* → Mo(PF3)3* + NH3*", "face": "β-Mo₂N(001)", "about": "Part of a network of reactions for the thermal atomic layer deposition of Mo2N on itself. The slab was cut from the crystal at rev-vdW-DF2's lattice (a = 4.244, c = 7.987 Å), and is 10.3 Å thick, with its lowest 67% of atoms held and Mo and N outermost. In rev-vdW-DF2 it had the lowest surface energy of 12 endings with the film's own formula, of 8 low-index faces that aren't polar, each in its smallest cell. In rev-vdW-DF2's tests of this slab with Cl, CO and an adatom, a finer k-mesh than the energies' moved an energy of adsorption by up to 0.03 eV (1.3%), a wider cell (where the site was the same) by 0.01 eV (0.4%), and more held layers by 0.01 eV (0.6%), where the percentages are of those energies' mean size. In rev-vdW-DF2 3.5% of the bulk crystal's phonon modes are imaginary, down to 125i cm⁻¹, so it may distort, though this slab didn't. By that functional's static energies this ending would take up more N wherever the film is stable, so a lone fragment here binds to a face that would probably be partly covered. Vibrations are taken on a rigid slab, so by the reduced mass the stretch of a bond to one of its N, other than H's, can be a quarter or more too low. The film is taken to be this form of the crystal, though it may grow in another, or be amorphous.", "method": "Plane-wave PAW DFT in our DFT code. rev-vdW-DF2 made the structures and vibrations, from starts that learned potentials proposed, and r²SCAN+rVV10, optB88-vdW and RPBE are single points on those structures. optB88-vdW is close kin to rev-vdW-DF2, so their agreement shows little, and RPBE has no dispersion, so it binds large fragments too weakly. A star marks what is adsorbed. Each fragment is alone in its cell on a clean face, where a film that grows is crowded and rough. Energies are electronic, with no zero-point energy unless they say so. The slab is Mo108N54, with its lowest 108 atoms held, in a cell of 1.62 nm² by 27.5 Å, with a dipole correction. Its k-mesh is 2×2 shifted for structures and 2×2 shifted for energies, which are extrapolated from a Gaussian smearing of 0.2 eV. Each energy had a search for lower electronic states. rev-vdW-DF2's also tested for a magnet, and the other methods have spin only where it found one. Wavenumbers are with the slab held still, so by the reduced mass the stretch of a bond to one of its atoms is too low, by up to about half where that atom is much the lighter. Reactants and products are each at their lowest found, and apart, from runs that aren't among those timed here. Atoms count as bonded within 1.22 times the sum of their covalent radii plus 0.1 Å, and hollows of different stacking aren't told apart.", "search": "The learned potential PET-MAD began 18 scans and 40 guesses with the bonds half made, and refined the lowest, which it also tried at 24 other places. Another learned potential climbed from 32 copies of the lowest tops. DFT tried 2 of the lowest paths, and a lower one may exist. Moves between sites and conformers are taken to be faster than the step. One calculator jumped between all these structures, which is the likely cause of any warning on its trajectory's energy.", "known_errors": ["Against 15 barriers of small molecules on Ru, Rh, Ir and NiAl, derived from measurements (three are those of functionals that match molecular beams, one of them RPBE), the mean absolute error was 0.41 eV (46% of the mean size) in rev-vdW-DF2, 0.50 (55%) in r²SCAN+rVV10, 0.35 (39%) in optB88-vdW and 0.16 (18%) in RPBE. On average rev-vdW-DF2 put the 7 from the gas 0.56 eV (77%) too low, the 5 splittings on the surface 0.29 eV (31%) too low and the 3 recombinations 0.28 eV (22%) too high. In rev-vdW-DF2, 29 differences between them of over 0.2 eV (0.87 on average) were 58% off, and 86% had the right sign. So rev-vdW-DF2 missed our pass mark (0.2 eV and 25%, with differences under 50% off and 85% right in sign). RPBE met it. Trends between faces are barely tested. No measured case had a halogen, a precursor or a large ligand, or was on Mo or a silicide.", "In all 26 whole reactions that were checked against tabulated enthalpies (of metal halides, carbonyls and RuO₄), all four methods put the way from the gaseous precursor to the film too far uphill, by a mean 1.6 to 1.9 eV a molecule (47% to 57% of the mean size). Their spread doesn't show this error, and how it's shared among the steps is unknown.", "A random 162 steps were searched again on PET-MAD alone, about three times as hard and from another seed. In rev-vdW-DF2 its top was over 0.1 eV lower (about 14% of a typical barrier) in 24, and that much higher in 11. Only 10 of the lower ones were converged saddles that lead to the products, and those were at most 0.5 eV lower.", "As a test of the program alone, VASP made r²SCAN+rVV10 single points on the same structures for 1099 steps of smaller fragments without spin. Its barriers differed from our DFT code's by a mean 0.004 eV (0.6% of their mean size), and by at most 0.03."], "outcome": "The top is a saddle that was converged on DFT's forces, with a negative curvature along its mode. DFT relaxations from its two sides gave the structures before and after it. Those could stop at 0.05 eV/Å, so either may be a shelf and no true minimum.", "top_above_the_reactants_eV": {"rev-vdW-DF2": 0.01, "r²SCAN+rVV10": -0.02, "optB88-vdW": 0.03, "RPBE": 0.03, "range": "0.05 eV, of values near zero (0.05 eV without RPBE)"}, "reaction_energy_eV": {"rev-vdW-DF2": -0.41, "r²SCAN+rVV10": -0.39, "optB88-vdW": -0.4, "RPBE": -0.71, "range": "0.32 eV, 67% of their mean size (0.02 eV without RPBE)", "signs": "agree"}, "rates": {"about": "By transition-state theory, at kT/h over the highest in free energy of the top and the two sides, with no tunnelling, diffusion or count of equivalent paths. Where two fragments meet, a constant is per site, and is to be multiplied by both coverages. The adsorbate's atoms vibrate harmonically on a rigid slab, with imaginary modes and those under 50 cm⁻¹ raised to that, which understates the entropy of what is loosely bound.", "°C": [200, 300, 400], "forward": {"rev-vdW-DF2_zero_point_change_to_the_top_eV": -0.03, "rev-vdW-DF2_prefactor_over_the_top_at_300_°C_per_s": "8.7e+12", "log10_rate_constant_per_s": {"rev-vdW-DF2": [13.0, 13.1, 13.1], "r²SCAN+rVV10": [13.0, 13.1, 13.1], "optB88-vdW": [12.9, 13.0, 13.0], "RPBE": [12.8, 12.9, 12.9], "range": [0.2, 0.2, 0.2], "range_without_RPBE": [0.1, 0.1, 0.1]}}, "backward": {"rev-vdW-DF2_zero_point_change_to_the_top_eV": -0.05, "rev-vdW-DF2_prefactor_over_the_top_at_300_°C_per_s": "1.3e+12", "log10_rate_constant_per_s": {"rev-vdW-DF2": [8.1, 8.9, 9.4], "r²SCAN+rVV10": [8.3, 9.1, 9.6], "optB88-vdW": [8.1, 8.8, 9.3], "RPBE": [4.7, 6.0, 7.0], "range": [3.6, 3.1, 2.6], "range_without_RPBE": [0.2, 0.3, 0.3]}}}, "in_rev-vdW-DF2": {"apart": {"Mo(NH3)(PF3)3*": "Mo to 4 Mo; F to 1 Mo (×2); P to 1 Mo", "Mo(PF3)3*": "Mo to 4 Mo and 1 N; P to 1 Mo; F to 1 Mo", "NH3*": "N to 1 Mo"}, "along_the_path": {"before": {"eV_against_the_top_on_the_structures_mesh": -0.01, "parting_Mo1–N14_Å": 2.37, "bonded": "Mo to 4 Mo; F to 1 Mo (×2); P to 1 Mo"}, "top": {"eV_against_the_top_on_the_structures_mesh": 0.0, "parting_Mo1–N14_Å": 2.44, "bonded": "Mo to 4 Mo; F to 1 Mo (×2); P to 1 Mo; N to 1 Mo"}, "after": {"eV_against_the_top_on_the_structures_mesh": -0.26, "parting_Mo1–N14_Å": 3.2, "bonded": "Mo to 4 Mo; F to 1 Mo (×2); P to 1 Mo; N to 1 Mo"}}, "at_the_top": {"bonds_to_the_slab_Å": {"Mo1–Mo(s)": [2.75, 2.9, 2.9, 3.22], "F10–Mo(s)": [2.37], "P11–Mo(s)": [2.71], "F12–Mo(s)": [2.37], "N14–Mo(s)": [2.65]}, "own_bonds_Å": {"Mo1–P3": 2.31, "F2–P3": 1.61, "P3–F4": 1.6, "P3–F5": 1.61, "Mo1–P7": 2.31, "F6–P7": 1.6, "P7–F8": 1.61, "P7–F9": 1.61, "Mo1–P11": 2.28, "F10–P11": 1.73, "P11–F12": 1.73, "P11–F13": 1.6, "Mo1–N14": 2.44}, "bader_charge_e": -0.83, "bader_charges_e": {"Mo1": 0.54, "F2": -0.81, "P3": 2.04, "F4": -0.79, "F5": -0.82, "F6": -0.79, "P7": 2.04, "F8": -0.81, "F9": -0.82, "F10": -0.79, "P11": 1.67, "F12": -0.79, "F13": -0.78, "N14": -1.1}, "work_function_eV": {"clean": 4.16, "with_it": 4.8}, "d_band_centre_of_the_bonded_atoms_when_clean_eV": -0.33, "largest_move_of_a_slab_atom_Å": 0.18, "wavenumbers_cm-1": "139i 29 38 44 45 49 54 57 78 88 107 110 119 133 179 183 191 209 220 222 236 245 265 280 297 310 320 333 358 367 382 390 459 461 478 482 525 623 715 724 733 737 749 760 811 1176 1549 1578 3275 3369 3379", "structure_Å": "Mo1 0.00 0.00 1.76; F2 -1.35 -2.72 3.29; P3 0.03 -1.92 3.04; F4 0.47 -1.92 4.58; F5 0.93 -3.21 2.68; F6 0.47 1.91 4.58; P7 0.03 1.92 3.04; F8 -1.35 2.72 3.30; F9 0.93 3.21 2.68; F10 3.40 1.25 1.94; P11 2.23 0.00 2.21; F12 3.40 -1.25 1.94; F13 2.68 0.00 3.75; N14 -2.37 0.00 2.36; H15 -2.95 -0.84 2.23; H16 -2.96 0.83 2.23; H17 -2.09 0.00 3.35; Mo(s) 1.65 0.00 -0.44; Mo(s) -2.48 0.00 -0.29; Mo(s) -0.44 -2.08 -0.22; Mo(s) -0.44 2.08 -0.22; Mo(s) 3.84 2.05 -0.24; Mo(s) 3.84 -2.05 -0.24"}}, "notes": ["Whatever has over nine atoms other than H is in a wider cell than the rest. Each energy is taken against its own cell's clean slab."], "doubts": ["Some of these results are doubtful; see the notes after them."], "notes_on_the_results": {"doubts": ["NH3* had the program's warning on its electronic state: density in vacuum."]}, "run_times": ["a search for a fragment's poses with the learned potential PET-MAD (179 atoms): 3,857 s on 16 vCPUs (Intel Xeon).", "a search for a step's saddles with the learned potential PET-MAD (179 atoms): 2,218 s on 16 vCPUs (Intel Xeon).", "rev-vdW-DF2 search for a saddle and its ends in our DFT code, with the learned potential PET-MAD choosing the steps, 2 runs (179 atoms): 1,727 to 2,373 s each on 16 vCPUs (Intel Xeon).", "rev-vdW-DF2 relaxation of a slab in our DFT code (162 atoms): 446 s on 16 vCPUs (Intel Xeon).", "rev-vdW-DF2 single point on a slab in our DFT code, with a search for lower electronic states, 3 runs (162 to 179 atoms): 73 to 807 s each on 16 vCPUs (AMD EPYC, Intel Xeon).", "r²SCAN+rVV10 single point on a slab in our DFT code, with a search for lower electronic states, 2 runs (162 to 179 atoms): 229 to 336 s each on 16 vCPUs (AMD EPYC).", "optB88-vdW single point on a slab in our DFT code, with a search for lower electronic states, 2 runs (162 to 179 atoms): 88 to 187 s each on 16 vCPUs (Intel Xeon).", "RPBE single point on a slab in our DFT code, with a search for lower electronic states, 2 runs (162 to 179 atoms): 68 to 134 s each on 16 vCPUs (AMD EPYC, Intel Xeon).", "searches for saddles and their ends with a learned potential, and not DFT (179 atoms): 45 s on one shared H100.", "rev-vdW-DF2 force constants of an adsorbate by finite differences in our DFT code, 3 runs (179 atoms): 1,631 to 4,964 s each on 16 vCPUs (AMD EPYC, Intel Xeon)."]}